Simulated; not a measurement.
{"formula": "HfRhGa2", "space_group": "Cmcm", "property": "orbital make-up of the electronic states", "method": {"name": "r²SCAN, with Löwdin's projections of the states", "program": "our DFT code", "known_error": "In our tests on 61 crystals, our DFT code and VASP agreed within 0.05 eV on a centre and 1 point on a share nine times in ten, but another choice of orbitals often changes a share by 10 to 60% of itself, and typically moves a centre by 0.1 eV, or by 0.3 for an early metal's d and 0.7 for a metal's p."}, "notes": ["Our DFT code projects the states on free atoms' orbitals, made orthogonal by Löwdin's method, and our own script averages over energy, so counts and shares are approximate.", "A shell's centre is the mean energy of the middle 80% of its filled states, over all its element's atoms, and its marks are the means around their 10% and 90% points. Its count includes its share of the bonds, so a formally empty shell has one too.", "Energies are from the Fermi level, and states are counted down to −12 eV, or −17 for Hf 5d, Ga 4s and Ga 4p. A shell may have gaps between its marks, so its centre is a mean and needn't be a level. Weight in a distant band can pull a mark far out, and the centre too.", "Densities of states are of both spins, and are converged to about 5%, except beside narrow peaks and in dips. Those at the Fermi level are averaged over about 0.1 eV, so beside a steep edge they take in its tail.", "The rest of the states lies in shells that aren't named, such as most elements' outer s, or in no orbital, as between the atoms. Most metals' empty p shells aren't projected on, so their neighbours' counts and shares take in part of that weight.", "These states are calculated without spin–orbit coupling, which would split Hf 5d."], "structure": {"cell": {"a": 4.194, "b": 9.672, "c": 6.376}, "sites": [["Hf", "4c", 0, 0.0815, 0.25], ["Rh", "4c", 0, 0.7981, 0.25], ["Ga", "8f", 0, 0.3706, 0.0484]], "relaxed_in": "r²SCAN", "starting_structure": "a calculated one from the Alexandria database"}, "values": {"filled_shells": {"Hf 5d": {"electrons_per_atom": 2.9, "centre_eV": -2.45, "lower_mark_eV": -6.6, "upper_mark_eV": -0.3}, "Rh 4d": {"electrons_per_atom": 8.3, "centre_eV": -2.83, "lower_mark_eV": -4.7, "upper_mark_eV": -1.1}, "Ga 4s": {"electrons_per_atom": 1.0, "centre_eV": -7.22, "lower_mark_eV": -9.7, "upper_mark_eV": -2.8}, "Ga 4p": {"electrons_per_atom": 2.3, "centre_eV": -3.46, "lower_mark_eV": -7.7, "upper_mark_eV": -0.7}}, "states_at_the_fermi_level_per_eV_per_atom": 0.39, "mean_states_per_eV_per_atom_in_ranges_from_the_fermi_level": {"−1.5 to 0 eV": 0.63, "−0.3 to 0 eV": 0.51, "0 to 0.3 eV": 0.3, "0 to 1.5 eV": 0.34}, "shares_at_the_fermi_level_percent": {"Hf 5d": 45, "Rh 4d": 25, "Ga 4p": 24, "Ga 4s": 2, "the rest": 5}, "states_at_the_fermi_level_per_eV_per_atom_of_its_element": {"Hf 5d": 0.7, "Rh 4d": 0.39, "Ga 4s": 0.016, "Ga 4p": 0.18}}, "ground_state": {"method": "r²SCAN", "program": "our DFT code", "energy_above_hull_meV_per_atom": 34, "magnetic_order": "none"}, "notes_on_the_results": {"notes": ["Within 1.5 eV of the Fermi level the density of states, per eV and atom and averaged over about 0.1 eV, is highest (0.72) at +1.25 eV. Within 1.5 eV of the Fermi level it is lowest (0.15) at +0.60 eV.", "The remaining notes are on the crystal's structure and ground state.", "The crystal lies 34 meV per atom above another structure of this formula, one from Alexandria in space group I4mm."]}, "run_times": {"this_property": ["Our DFT code, r²SCAN single point with density of states (8 atoms, 486 k-points, 3,179-point k-mesh for the density of states): 31 s on 16 vCPUs (AMD EPYC)."]}}